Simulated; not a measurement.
{"formula": "ThAl2", "space_group": "Fd-3m", "property": "orbital make-up of the electronic states", "method": {"name": "r²SCAN, with Löwdin's projections of the states", "program": "our DFT code", "known_error": "In our tests on 61 crystals, our DFT code and VASP agreed within 0.05 eV on a centre and 1 point on a share nine times in ten, but another choice of orbitals often changes a share by 10 to 60% of itself, and typically moves a centre by 0.1 eV, or by 0.3 for an early metal's d and 0.7 for a metal's p."}, "notes": ["Our DFT code projects the states on free atoms' orbitals, made orthogonal by Löwdin's method, and our own script averages over energy, so counts and shares are approximate.", "A shell's centre is the mean energy of the middle 80% of its filled states, over all its element's atoms, and its marks are the means around their 10% and 90% points. Its count includes its share of the bonds, so a formally empty shell has one too.", "Energies are from the Fermi level, and states are counted down to −12 eV, or −17 for Th 6d and Al 3p. A shell may have gaps between its marks, so its centre is a mean and needn't be a level. Weight in a distant band can pull a mark far out, and the centre too.", "Densities of states are of both spins, and are converged to about 5%, except beside narrow peaks and in dips. Those at the Fermi level are averaged over about 0.1 eV, so beside a steep edge they take in its tail.", "The rest of the states lies in shells that aren't named, such as most elements' outer s, or in no orbital, as between the atoms. Most metals' empty p shells aren't projected on, so their neighbours' counts and shares take in part of that weight.", "The d shell of Th is wide enough to take in part of the neighbours' states, so its weight in the filled states and at the Fermi level can be too high.", "The f shell of Th is empty in the free atom, so its count is mixed in from other states, and its weight in the filled states and at the Fermi level depends much on the projection.", "These states are calculated without spin–orbit coupling, which would split Th 5f and Th 6d.", "The remaining notes are on the crystal's structure and ground state.", "A real form can lie above another if it is made at high pressure or temperature. DFT can also misrank two forms, as r²SCAN puts rutile above anatase, and hcp Co above bcc."], "caution": "The crystal's structure or ground state is in some doubt; see the notes after the results.", "structure": {"origin_choice": 2, "cell": {"a": 8.036}, "sites": [["Th", "8a", 0.125, 0.125, 0.125], ["Al", "16d", 0.5, 0.5, 0.5]], "relaxed_in": "r²SCAN", "starting_structure": "a calculated one from the Materials Project"}, "values": {"filled_shells": {"Th 6d": {"electrons_per_atom": 3.0, "centre_eV": -2.26, "lower_mark_eV": -5.5, "upper_mark_eV": -0.3}, "Th 5f": {"electrons_per_atom": 0.5, "centre_eV": -1.28, "lower_mark_eV": -3.7, "upper_mark_eV": -0.1}, "Al 3p": {"electrons_per_atom": 2.0, "centre_eV": -3.11, "lower_mark_eV": -7.0, "upper_mark_eV": -0.8}}, "states_at_the_fermi_level_per_eV_per_atom": 0.88, "mean_states_per_eV_per_atom_in_ranges_from_the_fermi_level": {"−1.5 to 0 eV": 0.58, "−0.3 to 0 eV": 0.71, "0 to 0.3 eV": 0.82, "0 to 1.5 eV": 0.9}, "shares_at_the_fermi_level_percent": {"Th 6d": 48, "Al 3p": 20, "Th 5f": 20, "the rest": 13}, "states_at_the_fermi_level_per_eV_per_atom_of_its_element": {"Th 6d": 1.26, "Th 5f": 0.51, "Al 3p": 0.26}}, "ground_state": {"method": "r²SCAN", "program": "our DFT code", "energy_above_hull_meV_per_atom": 58, "magnetic_order": "none"}, "notes_on_the_results": {"notes": ["Within 1.5 eV of the Fermi level the density of states, per eV and atom and averaged over about 0.1 eV, is highest (1.55) at the upper end of that range. Within 1.5 eV of the Fermi level it is lowest (0.36) at −0.95 eV.", "The remaining notes are on the crystal's structure and ground state.", "The crystal lies 58 meV per atom above another structure of this formula, a measured one (COD 2310353) in space group P6/mmm."]}, "run_times": {"this_property": ["Our DFT code, r²SCAN single point with density of states (6 atoms, 8×8×8 k-mesh, 14×14×14 k-mesh for the density of states): 13 s on 4 vCPUs (AMD EPYC)."]}}